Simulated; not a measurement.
{"layers_of": "Zn", "formula": "Zn", "series": "Only the coverage changes.", "face": "Cu(111)", "about": "Part of a network of reactions for the thermal atomic layer deposition of Cu on itself. The slab was cut from the crystal at rev-vdW-DF2's lattice (a = 3.608 Å), and is 6.2 Å thick, with its lowest 50% of atoms held. In rev-vdW-DF2's tests of this slab with Cl, CO and an adatom, a finer k-mesh than the energies' moved an energy of adsorption by up to 0.02 eV (1.4%), a wider cell (where the site was the same) by 0.03 eV (2.2%), and more held layers by 0.04 eV (3.0%), where the percentages are of those energies' mean size.", "method": "Plane-wave PAW DFT in our DFT code. rev-vdW-DF2 made the structures and vibrations, from starts that learned potentials proposed, and r²SCAN+rVV10, optB88-vdW and RPBE are single points on those structures. optB88-vdW is close kin to rev-vdW-DF2, so their agreement shows little. RPBE has no dispersion, so it binds large fragments too weakly, to the slab and to each other. A star marks what is adsorbed. Energies are electronic, with no zero-point energy unless they say so. PET-MAD ran with D3 dispersion. The slab is Cu64, with its lowest 32 atoms held, in a cell of 0.90 nm² by 22.5 Å, with a dipole correction. Its k-mesh is 2×2 shifted for structures and 4×4 shifted for energies, which are extrapolated from a Gaussian smearing of 0.2 eV. Each energy had a search for lower electronic states. rev-vdW-DF2's also tested for a magnet, and the other methods have spin only where it found one. Each layer is the lowest that was found with every copy whole and touching the slab, and with no atom of the slab over about 1.8 Å from its site. It has to repeat with the cell, so an order that doesn't fit is missed. Copies may not come within bonding distance, of about 1.25 single bonds, except by metal, Si or B atoms, or as bare P. Nothing here tests a layer against breaking up, or against a compound of the film.", "known_errors": ["Against 9 binding energies of H, O and small molecules on Ru, Rh and Ir, derived from measurements, the mean absolute error was 0.33 eV (29% of the mean size) in rev-vdW-DF2, 0.49 (43%) in r²SCAN+rVV10, 0.33 (29%) in optB88-vdW and 0.29 (25%) in RPBE. In rev-vdW-DF2, all of them were too strong. RPBE's error is mostly that of NH₃ and two alkanes, which it binds too weakly or not at all. In rev-vdW-DF2, 7 differences between them of over 0.2 eV (0.61 on average) were 25% off, and 100% had the right sign. So rev-vdW-DF2 missed our pass mark (0.2 eV and 25%, with differences under 50% off and 85% right in sign). Trends between faces are barely tested. No measured case had a halogen, a precursor or a large ligand, or was on Mo or a compound.", "Against the 7 densest layers seen in vacuum on Ru and Rh, the mean absolute error was 0.10 of a layer (17% of the mean size) in rev-vdW-DF2, 0.14 (23%) in r²SCAN+rVV10, 0.10 (17%) in optB88-vdW and 0.08 (14%) in RPBE. Ours end where one more molecule binds by under 30 kT, partly at assumed temperatures, and Cl's and Br's were 56% and 31% too dense in rev-vdW-DF2, though slow sticking may limit the measured ones. Against 2 measured falls of binding with coverage on Ru, the mean absolute error was 0.18 eV (41% of the mean size) in rev-vdW-DF2, 0.15 (34%) in r²SCAN+rVV10, 0.18 (40%) in optB88-vdW and 0.07 (16%) in RPBE. So rev-vdW-DF2 met our pass mark (20% in the layers, and 0.2 eV and 50% in the falls). No measured case was of a large ligand, or on Mo or a compound.", "For 42 random fragments and faces, a search twice as long from another seed differed by 0.010 eV a copy on average over 216 counts (4% of their mean change with coverage), and 0.24 at worst, where no atom of the slab had moved by over 0.8 Å. Where one had, it was 0.037 eV a copy on average over 69 counts (11% of their mean change with coverage), and 0.23 at worst.", "In 54 random cases with no spin in the narrower cells, VASP's r²SCAN+rVV10 gave the changes in a copy's mean energy with coverage within 0.011 eV of this program's on average (2.4% of their mean size), and 0.05 eV at worst."], "search": "At each count the learned potential PET-MAD began 64 to 112 relaxations, of ordered and random arrangements and of changes to the lowest. Another learned potential also ranked the lowest, with short anneals. DFT relaxed up to 4 of each count, and a lower one may exist.", "reaction": "Zn(g) → Zn*", "how_to_read": "A further copy's energy is the mean for those added since the row before. Structures have z from the clean slab's highest atom. Only the last listed copy vibrates, with everything else still, and it needn't be a typical one.", "clean_face_in_rev-vdW-DF2": {"sides_Å": [[10.2, 0.0], [-5.1, 8.84]], "repeats_of_its_smallest_cell": 16, "work_function_eV": 5.02, "highest_atoms_Å": "Cu -0.03 1.49 -2.06; Cu -1.30 3.70 -2.06; Cu -2.58 5.91 -2.06; Cu -3.85 8.12 -2.06; Cu 2.52 1.49 -2.06; Cu 1.25 3.70 -2.06; Cu -0.03 5.91 -2.06; Cu -1.30 8.12 -2.06; Cu 5.08 1.49 -2.06; Cu 3.80 3.70 -2.06; Cu 2.52 5.91 -2.06; Cu 1.25 8.12 -2.06; Cu 7.63 1.49 -2.06; Cu 6.35 3.70 -2.06; Cu 5.07 5.91 -2.06; Cu 3.80 8.12 -2.06; Cu 1.24 0.75 0.00; Cu -0.03 2.96 0.00; Cu -1.31 5.17 0.00; Cu -2.58 7.38 0.00; Cu 3.80 0.75 0.00; Cu 2.52 2.96 0.00; Cu 1.24 5.17 0.00; Cu -0.03 7.38 0.00; Cu 6.35 0.75 0.00; Cu 5.07 2.96 0.00; Cu 3.80 5.17 0.00; Cu 2.52 7.38 0.00; Cu 8.90 0.75 0.00; Cu 7.62 2.96 0.00; Cu 6.35 5.17 0.00; Cu 5.07 7.38 0.00"}, "layers": [{"copies": 1, "per_nm²": 1.1, "each_further_copy_eV": {"rev-vdW-DF2": -1.1, "r²SCAN+rVV10": -1.52, "optB88-vdW": -1.08, "RPBE": -0.69, "range": "0.83 eV, 76% of their mean size (0.44 eV without RPBE)", "signs": "agree"}, "in_rev-vdW-DF2": {"copies_by_their_bonds": {"Zn to 3 Cu": 1}, "bonds_to_the_slab_Å": {"Zn–Cu": "2.46 to 2.47"}, "mean_bader_charge_e": 0.19, "work_function_eV": 4.6, "largest_move_of_a_slab_atom_Å": 0.04, "the_last_copy's_wavenumbers_cm-1": "63 65 143", "structure_Å": "Zn -1.30 2.23 1.95"}}, {"copies": 4, "per_nm²": 4.4, "each_further_copy_eV": {"rev-vdW-DF2": -1.26, "r²SCAN+rVV10": -1.81, "optB88-vdW": -1.23, "RPBE": -0.86, "range": "0.95 eV, 74% of their mean size (0.58 eV without RPBE)", "signs": "agree"}, "mean_of_all_copies_eV": {"rev-vdW-DF2": -1.22, "r²SCAN+rVV10": -1.74, "optB88-vdW": -1.19, "RPBE": -0.82}, "in_rev-vdW-DF2": {"copies_by_their_bonds": {"Zn to 3 Cu": 4}, "bonds_to_the_slab_Å": {"Zn–Cu": "2.51 to 2.63"}, "to_the_nearest_other_copy_Å": "2.55", "contacts_of_bonding_length_between_copies": {"Zn–Zn": 4}, "mean_bader_charge_e": 0.11, "work_function_eV": 4.51, "largest_move_of_a_slab_atom_Å": 0.04, "the_last_copy's_wavenumbers_cm-1": "48 121 151", "structure_Å": "Zn -4.00 6.58 2.07; Zn -2.72 4.38 2.07; Zn -1.45 2.17 2.07; Zn -0.17 -0.04 2.07"}}, {"copies": 6, "per_nm²": 6.7, "each_further_copy_eV": {"rev-vdW-DF2": -1.28, "r²SCAN+rVV10": -1.81, "optB88-vdW": -1.23, "RPBE": -0.89, "range": "0.92 eV, 71% of their mean size (0.58 eV without RPBE)", "signs": "agree"}, "mean_of_all_copies_eV": {"rev-vdW-DF2": -1.24, "r²SCAN+rVV10": -1.77, "optB88-vdW": -1.21, "RPBE": -0.84}, "in_rev-vdW-DF2": {"copies_by_their_bonds": {"Zn to 3 Cu": 6}, "bonds_to_the_slab_Å": {"Zn–Cu": "2.48 to 2.61"}, "to_the_nearest_other_copy_Å": "2.72 to 2.73", "contacts_of_bonding_length_between_copies": {"Zn–Zn": 9}, "mean_bader_charge_e": 0.1, "work_function_eV": 4.46, "largest_move_of_a_slab_atom_Å": 0.05, "the_last_copy's_wavenumbers_cm-1": "60 105 126", "structure_Å": "Zn 3.78 3.81 2.08; Zn 7.52 0.08 2.10; Zn 3.77 6.55 2.08; Zn 5.14 8.92 2.07; Zn 5.14 1.45 2.11; Zn 2.41 1.45 2.08"}}, {"copies": 8, "per_nm²": 8.9, "each_further_copy_eV": {"rev-vdW-DF2": -1.4, "r²SCAN+rVV10": -2.04, "optB88-vdW": -1.34, "RPBE": -1.0, "range": "1.04 eV, 72% of their mean size (0.70 eV without RPBE)", "signs": "agree"}, "mean_of_all_copies_eV": {"rev-vdW-DF2": -1.28, "r²SCAN+rVV10": -1.83, "optB88-vdW": -1.24, "RPBE": -0.88}, "in_rev-vdW-DF2": {"copies_by_their_bonds": {"Zn to 3 Cu": 8}, "bonds_to_the_slab_Å": {"Zn–Cu": "2.54 to 2.86"}, "to_the_nearest_other_copy_Å": "2.55", "contacts_of_bonding_length_between_copies": {"Zn–Zn": 16}, "mean_bader_charge_e": 0.07, "work_function_eV": 4.52, "largest_move_of_a_slab_atom_Å": 0.06, "the_last_copy's_wavenumbers_cm-1": "80 102 149", "structure_Å": "Zn -3.87 6.73 2.14; Zn 2.50 0.35 2.17; Zn 5.05 0.35 2.17; Zn -0.05 0.35 2.17; Zn 3.78 6.73 2.14; Zn 7.60 0.35 2.17; Zn -1.32 6.73 2.14; Zn 1.23 6.73 2.14"}}, {"copies": 10, "per_nm²": 11.1, "each_further_copy_eV": {"rev-vdW-DF2": -1.41, "r²SCAN+rVV10": -1.9, "optB88-vdW": -1.37, "RPBE": -0.98, "range": "0.92 eV, 65% of their mean size (0.53 eV without RPBE)", "signs": "agree"}, "mean_of_all_copies_eV": {"rev-vdW-DF2": -1.31, "r²SCAN+rVV10": -1.85, "optB88-vdW": -1.27, "RPBE": -0.9}, "in_rev-vdW-DF2": {"copies_by_their_bonds": {"Zn to 3 Cu": 10}, "bonds_to_the_slab_Å": {"Zn–Cu": "2.51 to 2.73"}, "to_the_nearest_other_copy_Å": "2.70 to 2.72", "contacts_of_bonding_length_between_copies": {"Zn–Zn": 21}, "mean_bader_charge_e": 0.07, "work_function_eV": 4.59, "largest_move_of_a_slab_atom_Å": 0.08, "the_last_copy's_wavenumbers_cm-1": "86 103 121", "structure_Å": "Zn 15.17 -0.13 2.16; Zn 3.61 2.24 2.18; Zn 7.71 -2.84 2.17; Zn 9.04 2.26 2.14; Zn -2.51 4.60 2.16; Zn 1.22 3.58 2.17; Zn 6.34 2.23 2.31; Zn -0.17 5.99 2.15; Zn 4.97 4.59 2.18; Zn 7.67 -0.12 2.14"}}, {"copies": 12, "per_nm²": 13.3, "each_further_copy_eV": {"rev-vdW-DF2": -1.51, "r²SCAN+rVV10": -2.34, "optB88-vdW": -1.41, "RPBE": -1.03, "range": "1.31 eV, 83% of their mean size (0.93 eV without RPBE)", "signs": "agree"}, "mean_of_all_copies_eV": {"rev-vdW-DF2": -1.34, "r²SCAN+rVV10": -1.93, "optB88-vdW": -1.29, "RPBE": -0.92}, "in_rev-vdW-DF2": {"copies_by_their_bonds": {"Zn to 3 Cu": 12}, "bonds_to_the_slab_Å": {"Zn–Cu": "2.52 to 2.79"}, "to_the_nearest_other_copy_Å": "2.51 to 2.58", "contacts_of_bonding_length_between_copies": {"Zn–Zn": 29}, "mean_bader_charge_e": 0.06, "work_function_eV": 4.61, "largest_move_of_a_slab_atom_Å": 0.07, "the_last_copy's_wavenumbers_cm-1": "86 127 171", "structure_Å": "Zn -2.55 4.45 2.35; Zn 2.54 4.32 2.13; Zn -1.32 6.71 2.25; Zn 9.06 2.15 2.16; Zn 5.07 4.42 2.29; Zn 1.26 6.66 2.38; Zn 3.84 6.70 2.29; Zn 6.34 2.23 2.27; Zn 2.58 8.88 2.27; Zn 6.36 6.85 2.14; Zn -0.11 8.92 2.15; Zn 0.01 4.38 2.25"}}, {"copies": 14, "per_nm²": 15.5, "each_further_copy_eV": {"rev-vdW-DF2": -1.58, "r²SCAN+rVV10": -2.33, "optB88-vdW": -1.48, "RPBE": -1.09, "range": "1.24 eV, 77% of their mean size (0.85 eV without RPBE)", "signs": "agree"}, "mean_of_all_copies_eV": {"rev-vdW-DF2": -1.37, "r²SCAN+rVV10": -1.99, "optB88-vdW": -1.32, "RPBE": -0.95}, "in_rev-vdW-DF2": {"copies_by_their_bonds": {"Zn to 3 Cu": 14}, "bonds_to_the_slab_Å": {"Zn–Cu": "2.53 to 2.77"}, "to_the_nearest_other_copy_Å": "2.49 to 2.58", "contacts_of_bonding_length_between_copies": {"Zn–Zn": 37}, "mean_bader_charge_e": 0.06, "work_function_eV": 4.64, "largest_move_of_a_slab_atom_Å": 0.07, "the_last_copy's_wavenumbers_cm-1": "83 128 179", "structure_Å": "Zn 7.58 8.81 2.27; Zn 1.28 6.63 2.26; Zn 7.56 4.43 2.26; Zn 2.61 4.48 2.14; Zn -1.34 6.62 2.33; Zn 5.03 8.78 2.22; Zn 3.80 2.27 2.23; Zn 8.89 2.21 2.39; Zn 6.20 6.56 2.14; Zn -0.03 4.44 2.34; Zn 1.26 2.24 2.29; Zn 6.31 2.27 2.24; Zn -0.04 8.86 2.37; Zn 2.53 8.80 2.26"}}, {"copies": 16, "per_nm²": 17.7, "each_further_copy_eV": {"rev-vdW-DF2": -1.86, "r²SCAN+rVV10": -2.79, "optB88-vdW": -1.7, "RPBE": -1.33, "range": "1.46 eV, 76% of their mean size (1.09 eV without RPBE)", "signs": "agree"}, "mean_of_all_copies_eV": {"rev-vdW-DF2": -1.44, "r²SCAN+rVV10": -2.09, "optB88-vdW": -1.37, "RPBE": -0.99}, "in_rev-vdW-DF2": {"copies_by_their_bonds": {"Zn to 3 Cu": 16}, "bonds_to_the_slab_Å": {"Zn–Cu": "2.67 to 2.71"}, "to_the_nearest_other_copy_Å": "2.55", "contacts_of_bonding_length_between_copies": {"Zn–Zn": 48}, "mean_bader_charge_e": 0.05, "work_function_eV": 4.67, "largest_move_of_a_slab_atom_Å": 0.02, "the_last_copy's_wavenumbers_cm-1": "80 170 172", "structure_Å": "Zn -3.89 8.14 2.27; Zn 1.22 8.14 2.27; Zn -2.61 5.93 2.27; Zn -0.06 5.93 2.27; Zn -0.06 1.51 2.27; Zn 2.49 5.93 2.27; Zn 3.77 8.14 2.27; Zn 1.22 3.72 2.27; Zn -1.33 3.72 2.27; Zn 7.59 1.52 2.27; Zn 3.77 3.72 2.27; Zn 5.04 5.93 2.27; Zn 6.32 3.72 2.27; Zn 5.04 1.52 2.27; Zn 2.49 1.51 2.27; Zn -1.34 8.14 2.27"}}], "denser_layers": "With 17 copies PET-MAD's relaxations left no such layer: a copy rose out of contact with the slab (32 starts). DFT didn't try that count. So the last row is where the search ended, and a real layer may saturate before or after it.", "unevenness": "In rev-vdW-DF2 these counts lie above patches of a thinner and a denser layer: 4 (0.85 eV a cell), 6 (1.17 eV a cell), 8 (1.24 eV a cell), 10 (1.30 eV a cell), 12 (1.14 eV a cell), 14 (0.85 eV a cell). Either the copies gather into islands, or the cell or the search missed a lower arrangement.", "whether_the_methods_agree_on_further_copies": {"margin_eV": 0.05, "on_each_member's_sign": {"agree": 8, "disagree": 0}, "on_each_pair's_order": {"agree": 23, "disagree": 0, "too_close_to_tell": 5}}, "at_equilibrium": {"about": "Which of these counts, or none, has the lowest free energy under 10 Pa of Zn as an ideal gas. Every copy is given the last one's harmonic vibrations, or the nearest row's where that copy isn't bound as most are, with modes under 50 cm⁻¹ raised to that. The entropy of their arrangement is left out, so it's rough, and it says nothing of how fast the layer forms, or of whether it reacts instead.", "°C": [200, 300, 400], "copies": {"rev-vdW-DF2": ["16 or more", "16 or more", "16 or more"], "r²SCAN+rVV10": ["16 or more", "16 or more", "16 or more"], "optB88-vdW": ["16 or more", "16 or more", 0], "RPBE": [0, 0, 0]}, "the_next_lowest_in_rev-vdW-DF2": ["14, at +1.60 eV a cell", "14, at +1.17 eV a cell", "0, at +0.37 eV a cell"]}, "run_times": ["a search for a fragment's layers with the learned potential PET-MAD (84 atoms): 1,124 s on 16 vCPUs (AMD EPYC).", "anneals by molecular dynamics, and relaxations with a learned potential, and not DFT, 8 runs (65 to 80 atoms): 99 to 170 s each on one shared H100.", "relaxations with a learned potential, and not DFT, 8 runs (65 to 80 atoms): 1 to 2 s each on one shared H100.", "rev-vdW-DF2 relaxation of a slab in our DFT code, 31 runs (64 to 80 atoms): 26 to 161 s each on 16 vCPUs (AMD EPYC, Intel Xeon).", "rev-vdW-DF2 single point on a slab in our DFT code, with a search for lower electronic states, 10 runs (64 to 80 atoms): 61 to 895 s each on 16 vCPUs (AMD EPYC, Intel Xeon).", "r²SCAN+rVV10 single point on a slab in our DFT code, with a search for lower electronic states, 9 runs (64 to 80 atoms): 156 to 421 s each on 16 vCPUs (AMD EPYC, Intel Xeon).", "optB88-vdW single point on a slab in our DFT code, with a search for lower electronic states, 9 runs (64 to 80 atoms): 50 to 172 s each on 16 vCPUs (AMD EPYC, Intel Xeon).", "RPBE single point on a slab in our DFT code, with a search for lower electronic states, 9 runs (64 to 80 atoms): 34 to 213 s each on 16 vCPUs (AMD EPYC, Intel Xeon).", "rev-vdW-DF2 force constants of an adsorbate by finite differences in our DFT code, 8 runs (65 to 80 atoms): 64 to 194 s each on 16 vCPUs (AMD EPYC, Intel Xeon)."]}